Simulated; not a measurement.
{"material": "amorphous Ge₀.₅Ti₀.₅O₁.₄₅N₀.₃₆ on Si", "family": "amorphous insulators on silicon, germanium and other cubic channels", "design": {"channel": "Si", "host": "Ti", "guest": "Ge", "share": 0.5, "nitrogen": 0.2}, "what": "one cell of amorphous Ge₀.₅Ti₀.₅O₁.₄₅N₀.₃₆", "formula": "Ti20Ge20N14O59", "method": "Quenched from the melt with the learned potential PET-MAD, which also gave the vibrations, and relaxed with its cell in r²SCAN (our DFT code). The gap with vibrations is from one snapshot, so its difference from the gap at rest is noisy. A gap is at Γ. It passes over one filled level for every 20 anions, and up to as many empty ones that are spread over fewer than ten atoms. The optical permittivity is from r²SCAN in VASP.", "check_against_measurements": {"summary": "This method failed its check, against internal photoemission from one group on 12 channels and photoemission from seven groups on silicon. Between channels, a change in the insulator's conduction edge over the channel's valence edge was 0.68 eV off (root mean square), where 0.5 was allowed and predicting no change gives 0.70. A change of insulator was 0.69 eV off for electrons, against 0.64, and 0.87 for holes, against 0.92. Without silica, both were about twice as far off as predicting no change. Against internal photoemission, the conduction edges of insulators other than silica lay 0.5 eV too low on silicon, on average, and 0.5 eV too high on germanium. Barriers for holes were 0.7 eV too high on average, and Al₂O₃'s and HfO₂'s on silicon 0.9 to 2.3 eV too high. Nine of the alloy channels weren't compared, SiGe among them. The channel's gap, which the barrier for electrons subtracts, is unchecked, as are the density, the permittivity and the bonds.", "properties": {}}, "caveats": ["By our own rule, a cell is partly crystallised if its cations' strongest Bragg peak is over half a perfect crystal's. Glassy ones have 0.15 to 0.4 of it, and some lie between.", "The hybrid's gaps of these glasses can miss those of real films by about 2 eV either way. Silica's is 9.9 eV against a measured 8.9 (Afanas'ev and Stesmans, 2000)."], "quench_ps": 13.8, "partly_crystallised": false, "density_g_cm3": 3.474, "optical_permittivity_zz": 3.82, "gap_ev": {"r2scan": 3.021, "hse06": 3.956, "dielectric_dependent_pbe0": 4.828, "dielectric_dependent_pbe0_with_vibrations": 4.956}, "cations": {"Ge": {"anions_around": 4.05, "median_bond_angstrom": 1.787}, "Ti": {"anions_around": 4.9, "median_bond_angstrom": 1.896}}, "largest_force_left_ev_angstrom": 0.071, "structure_from_learned_potential": {"lattice_angstrom": [[12.046, 0.0, 0.0], [0.0, 12.046, 0.0], [0.0, 0.0, 12.046]], "sites_fractional": [["O", 0.5466, 0.2292, 0.0169], ["Ge", 0.8234, 0.4511, 0.641], ["Ti", 0.5595, 0.6826, 0.3828], ["O", 0.5467, 0.468, 0.0649], ["O", 0.0513, 0.8268, 0.0905], ["O", 0.4759, 0.8242, 0.8619], ["Ti", 0.743, 0.0719, 0.8056], ["Ti", 0.5724, 0.2003, 0.6345], ["O", 0.0169, 0.2567, 0.9152], ["Ge", 0.7559, 0.014, 0.0612], ["O", 0.2502, 0.7241, 0.7229], ["O", 0.3177, 0.9802, 0.8171], ["Ti", 0.3785, 0.0204, 0.6684], ["Ti", 0.3417, 0.0089, 0.1813], ["Ti", 0.1496, 0.0025, 0.7841], ["O", 0.8711, 0.101, 0.5323], ["N", 0.1989, 0.3348, 0.5349], ["N", 0.2589, 0.8019, 0.9601], ["O", 0.4829, 0.0982, 0.2587], ["O", 0.5549, 0.5973, 0.2626], ["O", 0.6743, 0.4016, 0.9031], ["O", 0.8995, 0.6123, 0.3788], ["Ti", 0.8213, 0.7151, 0.4939], ["N", 0.8887, 0.3709, 0.5289], ["O", 0.922, 0.8288, 0.8781], ["N", 0.4873, 0.327, 0.6219], ["N", 0.2182, 0.2823, 0.2911], ["O", 0.175, 0.3868, 0.0851], ["Ti", 0.5342, 0.4889, 0.6426], ["Ge", 0.1816, 0.4518, 0.6345], ["O", 0.599, 0.6789, 0.0078], ["O", 0.05, 0.1889, 0.1333], ["O", 0.2358, 0.0052, 0.6323], ["Ti", 0.5201, 0.6787, 0.8771], ["Ge", 0.5487, 0.3638, 0.9667], ["O", 0.0779, 0.5368, 0.576], ["O", 0.1607, 0.5848, 0.9183], ["Ge", 0.3701, 0.8977, 0.9327], ["Ti", 0.9678, 0.5016, 0.4755], ["O", 0.8673, 0.0088, 0.7575], ["Ge", 0.0034, 0.3924, 0.8546], ["Ge", 0.1918, 0.784, 0.0956], ["Ti", 0.9262, 0.8707, 0.7329], ["O", 0.3958, 0.61, 0.9091], ["O", 0.8522, 0.2869, 0.0867], ["O", 0.1975, 0.6435, 0.1262], ["O", 0.268, 0.1313, 0.1395], ["Ge", 0.7627, 0.3128, 0.8344], ["O", 0.6783, 0.4453, 0.6401], ["O", 0.4079, 0.7224, 0.4198], ["Ti", 0.1099, 0.5246, 0.0613], ["Ge", 0.346, 0.2886, 0.5607], ["N", 0.3063, 0.2119, 0.6881], ["N", 0.3547, 0.9725, 0.3626], ["O", 0.488, 0.126, 0.7647], ["Ge", 0.1836, 0.3873, 0.3917], ["Ge", 0.3935, 0.23, 0.8151], ["O", 0.8257, 0.8159, 0.3744], ["Ge", 0.7332, 0.0506, 0.5329], ["Ti", 0.9875, 0.9149, 0.9885], ["N", 0.321, 0.4616, 0.3745], ["Ge", 0.4334, 0.093, 0.4024], ["O", 0.5965, 0.8083, 0.3111], ["O", 0.6701, 0.03, 0.661], ["O", 0.8633, 0.5825, 0.5877], ["O", 0.2676, 0.2125, 0.8929], ["O", 0.7647, 0.5992, 0.1632], ["O", 0.2124, 0.7976, 0.4868], ["N", 0.9021, 0.0438, 0.0362], ["O", 0.8544, 0.8071, 0.6118], ["O", 0.0586, 0.4515, 0.3666], ["Ti", 0.5658, 0.2061, 0.1685], ["Ge", 0.1781, 0.2418, 0.7737], ["N", 0.3998, 0.2366, 0.4263], ["O", 0.0878, 0.1328, 0.7457], ["O", 0.2562, 0.8839, 0.1822], ["O", 0.6865, 0.2276, 0.7386], ["O", 0.8063, 0.1889, 0.8963], ["Ti", 0.3596, 0.5689, 0.4822], ["O", 0.4138, 0.9745, 0.048], ["Ge", 0.807, 0.3019, 0.222], ["Ge", 0.3447, 0.8537, 0.4488], ["O", 0.511, 0.5507, 0.5018], ["Ge", 0.3653, 0.3271, 0.3076], ["N", 0.3191, 0.5162, 0.6188], ["Ge", 0.1771, 0.2527, 0.1506], ["O", 0.9908, 0.4801, 0.9653], ["O", 0.757, 0.8985, 0.152], ["N", 0.8708, 0.3972, 0.7742], ["O", 0.0006, 0.5625, 0.1641], ["Ti", 0.2134, 0.8352, 0.6334], ["O", 0.4513, 0.3575, 0.8569], ["O", 0.5485, 0.5959, 0.7479], ["Ti", 0.6192, 0.5854, 0.1235], ["O", 0.6799, 0.1042, 0.1427], ["O", 0.6628, 0.306, 0.2282], ["O", 0.1003, 0.9878, 0.9263], ["N", 0.1266, 0.383, 0.7617], ["Ti", 0.2622, 0.6721, 0.8689], ["O", 0.4484, 0.3113, 0.1958], ["N", 0.0801, 0.8841, 0.7077], ["Ge", 0.8812, 0.5574, 0.2381], ["O", 0.3863, 0.8781, 0.5947], ["O", 0.6959, 0.9946, 0.9254], ["Ge", 0.9471, 0.1895, 0.0277], ["O", 0.6865, 0.9935, 0.4113], ["O", 0.6785, 0.6869, 0.4814], ["O", 0.8534, 0.2103, 0.3264], ["Ti", 0.7223, 0.8894, 0.3005], ["O", 0.4772, 0.0828, 0.552], ["O", 0.8471, 0.4249, 0.2867], ["Ti", 0.8333, 0.2362, 0.4712], ["O", 0.6821, 0.1989, 0.511]]}, "structure_after_r2scan": {"lattice_angstrom": [[12.751, -0.061, -0.156], [-0.061, 11.606, -0.089], [-0.156, -0.089, 11.469]], "sites_fractional": [["O", 0.5132, 0.255, 0.9869], ["Ge", 0.8196, 0.4327, 0.6397], ["Ti", 0.564, 0.6416, 0.4077], ["O", 0.545, 0.5187, 0.0364], ["O", 0.0431, 0.8007, 0.0894], ["O", 0.4717, 0.8124, 0.8788], ["Ti", 0.7404, 0.0584, 0.7973], ["Ti", 0.5732, 0.2077, 0.6317], ["O", 0.0074, 0.2287, 0.9155], ["Ge", 0.7506, 0.0219, 0.0565], ["O", 0.2557, 0.8008, 0.7231], ["O", 0.334, 0.9913, 0.8232], ["Ti", 0.3882, 0.0234, 0.6707], ["Ti", 0.3174, 0.9988, 0.1867], ["Ti", 0.1658, 0.9511, 0.8229], ["O", 0.8407, 0.066, 0.5041], ["N", 0.2139, 0.3474, 0.5391], ["N", 0.2416, 0.8168, 0.9395], ["O", 0.5253, 0.1277, 0.2723], ["O", 0.5653, 0.5378, 0.2944], ["O", 0.694, 0.3993, 0.924], ["O", 0.9128, 0.6166, 0.3793], ["Ti", 0.8223, 0.7034, 0.4933], ["N", 0.8723, 0.349, 0.5178], ["O", 0.9125, 0.8239, 0.8768], ["N", 0.4907, 0.3338, 0.6065], ["N", 0.2311, 0.3397, 0.2657], ["O", 0.1577, 0.3774, 0.0497], ["Ti", 0.5481, 0.4826, 0.6766], ["Ge", 0.1703, 0.4532, 0.6497], ["O", 0.5782, 0.7202, 0.0598], ["O", 0.0525, 0.1902, 0.1533], ["O", 0.2568, 0.997, 0.5978], ["Ti", 0.5079, 0.664, 0.9225], ["Ge", 0.5614, 0.3956, 0.9554], ["O", 0.0514, 0.5089, 0.5923], ["O", 0.1562, 0.5949, 0.8882], ["Ge", 0.37, 0.8912, 0.9358], ["Ti", 0.9587, 0.4812, 0.4701], ["O", 0.8661, 0.0163, 0.7472], ["Ge", 0.0041, 0.3636, 0.8456], ["Ge", 0.1796, 0.7775, 0.0781], ["Ti", 0.929, 0.8774, 0.7298], ["O", 0.3735, 0.6118, 0.9104], ["O", 0.8676, 0.2992, 0.0786], ["O", 0.1952, 0.6342, 0.1117], ["O", 0.2606, 0.1365, 0.1472], ["Ge", 0.7675, 0.3012, 0.8464], ["O", 0.6817, 0.4423, 0.6497], ["O", 0.438, 0.7266, 0.4137], ["Ti", 0.1018, 0.522, 0.0408], ["Ge", 0.3497, 0.292, 0.5621], ["N", 0.3274, 0.2123, 0.6964], ["N", 0.3749, 0.9778, 0.3512], ["O", 0.5012, 0.1316, 0.767], ["Ge", 0.192, 0.4122, 0.3949], ["Ge", 0.4227, 0.2405, 0.8359], ["O", 0.8174, 0.8102, 0.3716], ["Ge", 0.7073, 0.0291, 0.5211], ["Ti", 0.9705, 0.9019, 0.0019], ["N", 0.3247, 0.4951, 0.3987], ["Ge", 0.4454, 0.1109, 0.393], ["O", 0.6121, 0.74, 0.2828], ["O", 0.6616, 0.0099, 0.6588], ["O", 0.8594, 0.5667, 0.5846], ["O", 0.3038, 0.2444, 0.9129], ["O", 0.7687, 0.6155, 0.1656], ["O", 0.2619, 0.7716, 0.4811], ["N", 0.8939, 0.037, 0.0623], ["O", 0.8587, 0.8021, 0.6103], ["O", 0.061, 0.4443, 0.3705], ["Ti", 0.5625, 0.2256, 0.1549], ["Ge", 0.2117, 0.2315, 0.7893], ["N", 0.3792, 0.2445, 0.4135], ["O", 0.1485, 0.1, 0.7864], ["O", 0.2306, 0.8798, 0.1832], ["O", 0.6918, 0.2227, 0.7357], ["O", 0.7946, 0.1705, 0.9093], ["Ti", 0.3466, 0.608, 0.5146], ["O", 0.4033, 0.9656, 0.0662], ["Ge", 0.7957, 0.3157, 0.2027], ["Ge", 0.3785, 0.8587, 0.4504], ["O", 0.4902, 0.5702, 0.5528], ["Ge", 0.3699, 0.3592, 0.3044], ["N", 0.271, 0.5702, 0.6561], ["Ge", 0.1745, 0.2588, 0.1457], ["O", 0.9936, 0.4819, 0.937], ["O", 0.7339, 0.9085, 0.1547], ["N", 0.8722, 0.3712, 0.7722], ["O", 0.9983, 0.5606, 0.1517], ["Ti", 0.1909, 0.8568, 0.6025], ["O", 0.4851, 0.3859, 0.8212], ["O", 0.564, 0.5905, 0.7957], ["Ti", 0.6236, 0.6153, 0.1603], ["O", 0.6661, 0.1286, 0.1031], ["O", 0.662, 0.3417, 0.1823], ["O", 0.0801, 0.9738, 0.9457], ["N", 0.1279, 0.3559, 0.7661], ["Ti", 0.2607, 0.6603, 0.8249], ["O", 0.4561, 0.3359, 0.1953], ["N", 0.0727, 0.8917, 0.6968], ["Ge", 0.887, 0.5668, 0.2296], ["O", 0.4318, 0.8936, 0.5921], ["O", 0.7042, 0.9699, 0.9175], ["Ge", 0.9503, 0.1805, 0.0448], ["O", 0.6441, 0.9556, 0.4086], ["O", 0.6846, 0.6681, 0.4929], ["O", 0.8148, 0.2013, 0.2989], ["Ti", 0.7049, 0.8612, 0.297], ["O", 0.4817, 0.0995, 0.5463], ["O", 0.8505, 0.4309, 0.2848], ["Ti", 0.8127, 0.2134, 0.4543], ["O", 0.6716, 0.1855, 0.4979]]}, "run_times": ["r²SCAN and HSE06 on the channel's crystal in our DFT code (8 atoms): 26 s on 16 vCPUs (Intel Xeon).", "melt, quench and vibrations of the glass with PET-MAD, 6 runs (113 atoms): 2,530 to 3,246 s each on 4 vCPUs (AMD EPYC).", "r²SCAN relaxation of the glass in our DFT code, 6 runs (113 atoms): 341 to 822 s each on 16 vCPUs (AMD EPYC, Intel Xeon).", "levels of the glass in our DFT code, once with HSE06 and twice with dielectric-dependent PBE0, 6 runs (113 atoms): 403 to 1,390 s each on 16 vCPUs (AMD EPYC, Intel Xeon).", "melt and quench of the insulator on the channel with PET-MAD, 10 runs (227 atoms): 1,005 to 5,344 s each on 16 vCPUs (AMD EPYC).", "r²SCAN relaxation of the stack in our DFT code, 10 runs (227 atoms): 140 to 290 s each on 16 vCPUs (AMD EPYC, Intel Xeon)."]}